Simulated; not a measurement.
{"formula": "BaLaCoNbO6", "space_group": "P1", "property": "orbital make-up of the electronic states", "method": {"name": "r²SCAN+U (U = 2.3 eV on Co), with Löwdin's projections of the states", "program": "our DFT code", "known_error": "In our tests on eleven compounds of Cr to Ni, VASP's U, which acts on other orbitals than our DFT code's, gave the d states 1 to 9 points more of the valence edge, in one made the lowest empty state another band's, and moved the d states' centre up by up to 0.4 eV and the anion's p down by up to 0.6 in the five where those were compared, while another choice of orbitals often changes a share by 10 to 60% of itself."}, "notes": ["Our DFT code projects the states on free atoms' orbitals, made orthogonal by Löwdin's method, and our own script averages over energy, so counts and shares are approximate.", "A shell's centre is the mean energy of the middle 80% of its filled states, over all its element's atoms, and its marks are the means around their 10% and 90% points. Its count includes its share of the bonds, so a formally empty shell has one too.", "What a shell has below the lowest energy that is counted, as in the 2s bands of N, O and F, is left out, so its count can be short.", "Energies are from the valence-band top, and states are counted down to −12 eV, or −17 for Ba 5p. A shell may have gaps between its marks, so its centre is a mean and needn't be a level. Weight in a distant band can pull a mark far out, and the centre too.", "The U lowers the filled states of the shell that it acts on and raises the empty ones, so these figures depend on its size.", "The shares of the highest filled and the lowest empty state are means over any states that are degenerate with them. Those within 0.3 eV can differ, since a flatter band nearby can outweigh that state.", "The rest of the states lies in shells that aren't named, such as most elements' outer s, or in no orbital, as between the atoms. Most metals' empty p shells aren't projected on, so their neighbours' counts and shares take in part of that weight.", "The empty d shell of Ba is projected on for the shares, and not for the counts.", "The d shells of Ba and La are wide enough to take in part of the neighbours' states, so their weight in the filled states can be too high.", "The f shell of La is empty in the free atom, so its count is mixed in from other states, and its weight in the filled states depends much on the projection.", "r²SCAN puts the empty f levels of La too low, so their share of the lowest empty states can be too high.", "These states are calculated without spin–orbit coupling, which would split Ba 5p.", "The remaining notes are on the crystal's structure and ground state.", "In our tests on oxides, the gap in r²SCAN with a U missed measured ones by 0.5 eV on average, and was about as often too wide as too narrow.", "r²SCAN+U can choose the wrong magnetic order, or give one to a crystal that really has none."], "caution": "The crystal's structure or ground state is in some doubt; see the notes after the results.", "structure": {"cell": {"a": 5.691, "b": 5.704, "c": 5.729, "alpha": 119.77, "beta": 119.71, "gamma": 90.15}, "sites": [["Ba", "1a", 0, 0, 0], ["La", "1a", 0.4925, 0.5171, 0.0044], ["Co", "1a", 0.2523, 0.7521, 0.5028], ["Nb", "1a", 0.7529, 0.2512, 0.5019], ["O", "1a", 0.0313, 0.4478, 0.496], ["O", "1a", 0.032, 0.505, 0.988], ["O", "1a", 0.4921, 0.97, 0.0157], ["O", "1a", 0.498, 0.0973, 0.5784], ["O", "1a", 0.5379, 0.5172, 0.4672], ["O", "1a", 0.9293, 0.9413, 0.4674]], "relaxed_in": "r²SCAN+U (U = 2.3 eV on Co)", "starting_structure": "a calculated one from the Alexandria database"}, "values": {"filled_shells": {"Ba 5p": {"electrons_per_atom": 5.9, "centre_eV": -10.78, "lower_mark_eV": -11.0, "upper_mark_eV": -8.7}, "La 5d": {"electrons_per_atom": 1.1, "centre_eV": -3.25, "lower_mark_eV": -5.0, "upper_mark_eV": -1.5}, "La 4f": {"electrons_per_atom": 0.2, "centre_eV": -2.33, "lower_mark_eV": -4.3, "upper_mark_eV": -1.1}, "Co 3d": {"electrons_per_atom": 7.2, "centre_eV": -2.56, "lower_mark_eV": -5.1, "upper_mark_eV": -0.2}, "Nb 4d": {"electrons_per_atom": 2.6, "centre_eV": -4.14, "lower_mark_eV": -5.4, "upper_mark_eV": -2.4}, "O 2p": {"electrons_per_atom": 5.0, "centre_eV": -2.69, "lower_mark_eV": -4.8, "upper_mark_eV": -1.0}}, "shares_within_0.3_eV_of_the_valence_band_top_percent": {"Co 3d": 64, "O 2p": 32, "Nb 4d": 1, "La 5d": 1, "Ba 5d": 1, "the rest": 1}, "shares_within_0.3_eV_of_the_conduction_band_bottom_percent": {"Co 3d": 40, "Nb 4d": 36, "O 2p": 10, "La 5d": 5, "La 4f": 4, "Ba 5d": 2, "the rest": 3}, "shares_of_the_highest_filled_state_percent": {"Co 3d": 57, "O 2p": 39, "La 5d": 1, "Ba 5d": 1, "the rest": 1}, "shares_of_the_lowest_empty_state_percent": {"Co 3d": 44, "Nb 4d": 34, "O 2p": 8, "La 5d": 5, "La 4f": 3, "Ba 5d": 2, "the rest": 4}}, "ground_state": {"method": "r²SCAN+U", "program": "our DFT code", "energy_above_hull_meV_per_atom": 26, "magnetic_order": "antiferromagnetic"}, "notes_on_the_results": {"notes": ["The highest energy at which Ba 5p holds most of the states is −10.46 eV, and the next band begins 4.65 eV above that.", "The remaining notes are on the crystal's structure and ground state.", "The electrons with a U may settle in several states, and this is the lowest that a search found in this cell."]}, "run_times": {"this_property": ["Our DFT code, r²SCAN+U single point with density of states, 2 runs (20 atoms, 75 k-points, 864-point k-mesh for the density of states, spin-polarised): 5.2 to 5.6 min each on 16 vCPUs (AMD EPYC).", "Of these, the runs added for the analysis of the shells (methods run: r²SCAN+U) used 83 vCPU-minutes.", "Of these, the runs added for the analysis of the band edges (methods run: r²SCAN+U) used 89 vCPU-minutes.", "A calculation may also rest on runs that weren't added for it."]}}